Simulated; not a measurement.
{"formula": "MgHg2S3", "space_group": "Cmc2_1", "property": "relaxed structure and formation energy", "method": {"name": "r²SCAN+rVV10", "program": "dft", "known_error": "On compounds with a large volume per atom in our tests, it missed measured formation enthalpies by 0.06 eV per atom and volumes by 1.7% on average. Its competing phases and elements may have used any of our builds. Put on one zero, their energies agreed within 0.13 meV per atom in nine of ten, but about one magnetic run in fifty ended in another state."}, "notes": ["A learned potential took the relaxation's first steps, and DFT finished it. No distortion of lower symmetry was looked for, except any that an order of spins or orbitals brings, so the crystal may be unstable against one.", "The values with spin–orbit coupling rest on a further run, with no atom moved. All the others leave it out.", "The hull is built from a list of measured and predicted phases of these elements, in the same method. Most of those were relaxed by a learned potential and then loosely by DFT, which in a few left the potential's cell as it was.", "A label such as S1 counts that element's sites, in the structure's order.", "The formation energy is relative to hcp Mg, solid Hg and orthorhombic S₈.", "Our list of phases has no other structure of this formula, so none was compared.", "Without spin–orbit coupling, a narrow gap in r²SCAN+rVV10 of a compound of Sb, Te, Hg or Tl can be too wide as well as too narrow."], "structure": {"cell": {"a": 12.297, "b": 7.113, "c": 6.719}, "sites": [["Mg", "4a", 0, 0.1656, 0], ["Hg", "8b", 0.1652, 0.3282, 0.4989], ["S", "4a", 0, 0.1514, 0.3625], ["S", "8b", 0.1608, 0.3306, 0.8799]], "relaxed_in": "r²SCAN+rVV10", "before_relaxation": {"source": "a calculated one from the Alexandria database", "space_group": "Cmc2_1", "cell": {"a": 12.491, "b": 7.207, "c": 6.813}, "sites": [["Mg", "4a", 0, 0.1649, 0], ["Hg", "8b", 0.1646, 0.3294, 0.4989], ["S", "4a", 0, 0.1515, 0.3622], ["S", "8b", 0.1606, 0.3287, 0.8804]]}}, "values": {"formation_energy_eV_per_atom": -0.674, "energy_above_hull_meV_per_atom": 53, "cohesive_energy_eV_per_atom": 2.76, "band_gap_eV": 1.13, "gap_is_direct": true, "least_direct_gap_eV": 1.13, "density_g_per_cm3": 5.9, "volume_Å3_per_atom": 24.49, "magnetic_order": "none", "formation_energy_with_spin_orbit_eV_per_atom": -0.682, "band_gap_with_spin_orbit_eV": 1.1, "least_direct_gap_with_spin_orbit_eV": 1.1, "dimensions_of_bonding": 3, "is_polar": true, "nearest_neighbours_Å": {"Mg–S": 2.44, "Hg–S": 2.55}, "neighbours": {"Mg": "4 S at 2.44 Å [MgS₄ tetrahedron]", "Hg": "4 S (1 at 2.55 and 3 at 2.56 Å) [HgS₄ tetrahedron]", "S1": "2 Mg at 2.44 Å and 2 Hg at 2.56 Å", "S2": "1 Mg at 2.44 Å and 3 Hg (1 at 2.55 and 2 at 2.56 Å)"}, "lowest_mixture_of_other_formulas": [{"formula": "HgS", "space_group": "P3_221", "share_of_atoms": 0.667, "formation_energy_eV_per_atom": -0.242, "structure_is_from": "the Materials Project"}, {"formula": "MgS", "space_group": "Fm-3m", "share_of_atoms": 0.333, "formation_energy_eV_per_atom": -1.699, "structure_is_from": "the Materials Project"}], "energy_above_that_mixture_meV_per_atom": 53}, "notes_on_the_results": {"notes": ["Through its 4 S, Mg shares corners with 2 Mg (Mg–S–Mg 115°) and 10 Hg. Through its 4 S, Hg shares corners with 5 Mg and 7 Hg (Hg–S–Hg 105 to 109°).", "The relaxed crystal is itself among the listed phases, one from Alexandria.", "No moments survive from a start with parallel spins.", "The band gap is direct, at Γ."]}, "run_times": {"relaxation_and_ground_state": ["The learned potential PET-MAD, first guess at the structure, which DFT may not use (12 atoms): 14 s on 4 vCPUs (Intel Xeon).", "r²SCAN+rVV10 single point, 3 runs (12 atoms): from 8 s (3×3×3 k-mesh) to 23 s (36 k-points, spin-polarised) on 4 vCPUs (AMD EPYC), summing to 48 s.", "r²SCAN+rVV10 relaxation (12 atoms, 36 k-points, 5 steps): 17 s on 4 vCPUs (AMD EPYC).", "r²SCAN+rVV10 single point with band energies (12 atoms, 36 k-points, bands at 57 k-points): 9 s on 16 vCPUs (AMD EPYC).", "r²SCAN+rVV10 single point with band energies (12 atoms, 36 k-points, bands at 4 k-points): 12 s on 4 vCPUs (AMD EPYC).", "r²SCAN+rVV10+SOC single point with band energies (12 atoms, 3×3×3 k-mesh, bands at 9 k-points): 15 s on 16 vCPUs (AMD EPYC).", "Together these used 12 vCPU-minutes."]}}